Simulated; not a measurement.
{"formula": "Cr3Co", "space_group": "Pm-3n", "property": "surface energy and work function", "of": {"face": "(1 1 0)", "terminations": ["Cr, with Co at 0.81 Å beneath it as cut", "Cr, with Cr at 0.80 Å and Co at 1.61 Å beneath it as cut"]}, "method": {"name": "r²SCAN on a slab", "program": "dft", "known_error": "In our r²SCAN tests on four faces of Fe and Ni, work functions were 0.25 to 1.0 eV too low, and Fe's mean surface energy matched measurement; other magnets' are untested."}, "notes": ["The slab was started in the crystal's magnetic order, and no other was tried at the face.", "The surface stress is rough: in our test on one face of a metal, it went from 0.8 to 1.9 N/m with the mesh and the thickness.", "The moments are sizes, for each element's outermost atoms, however deep those lie. Each is within a sphere whose radius is about 0.4 of its atom's shortest bond, so a change in that bond at the face changes the value by that alone.", "The cut breaks 48.1 Cr–Cr (2.27 to 2.82 Å) and 27.5 Cr–Co (2.53 to 2.56 Å) bonds per nm², for the two new faces together.", "The slab's two sides differ, so its energy and stress are their means, and any pair of numbers is in the order of the terminations.", "The slab is bare and stoichiometric. A learned potential (PET-OMat) chose its cut and starting positions, from which r²SCAN relaxed it, with its middle held. A reconstruction may have been missed, and no other thickness was tried.", "The remaining notes are on the crystal's structure and ground state.", "r²SCAN puts the magnetic metals Cr, Fe and Co too low in energy beside many of their compounds, so one that has been made can seem unstable, most of all where that element is among its competing phases.", "r²SCAN can give a metal moments that are too large, or that the real one lacks, and can choose the wrong order."], "caution": "The crystal's structure or ground state is in some doubt; see the notes after the results.", "values": {"mean_surface_energy_J_per_m2": 2.74, "work_function_eV": [3.89, 4.21], "mean_tensile_surface_stress_averaged_over_directions_N_per_m": -1.1, "outer_atoms_move_out_from_slab_middle_A": [{"Cr": 0.03}, {"Cr": {"least": -0.21, "greatest": 0.01}}], "moment_within_spheres_of_topmost_atoms_μB": [{"Cr": 3.0, "Co": {"least": 1.18, "greatest": 1.5}}, {"Cr": {"least": 2.57, "greatest": 2.9}, "Co": 1.06}], "their_moment_within_spheres_in_the_crystal_μB": [{"Cr": 1.78, "Co": 1.0}, {"Cr": 1.77, "Co": 1.0}]}, "structure": {"cell": {"a": 4.545}, "sites": [["Cr", "6c", 0.25, 0, 0.5], ["Co", "2a", 0, 0, 0]], "relaxed_in": "r²SCAN", "starting_structure": "a calculated one from the Alexandria database", "slab": {"atoms": 64, "thickness_A": 12.9, "surface_cell": {"a": 6.41, "b": 9.09, "gamma": 90.5}}}, "ground_state": {"method": "r²SCAN", "program": "dft", "energy_above_hull_meV_per_atom": 252, "magnetic_order": "ferrimagnetic", "kind_of_order_is_decided_in_this_method": false}, "notes_on_the_results": {"notes": ["Another cut of this face gives 2.67 J/m², as the mean of its two sides.", "Another cut of this face gives 2.65 J/m², as the mean of its two sides.", "The remaining notes are on the crystal's structure and ground state.", "The magnetic order is undecided, since the lowest states are too close to rank with confidence.", "In its magnetic order, a distortion strains the crystal by up to 0.6% and shifts atoms by up to 0.02 Å, which is averaged out in the structure that is given."]}, "run_times": {"this_property": ["The learned potential PET-OMat, first guess at the structure, which DFT may not use (16 atoms): 9 s on 4 vCPUs (AMD EPYC).", "The learned potential PET-OMat, screening and relaxations of candidate slabs, 4 runs (at most 96 atoms): from 50 s (1 face) to 4.5 min (5 faces) on 16 vCPUs (AMD EPYC), summing to 10 min.", "r²SCAN relaxation in a fixed cell, with its SCF unconverged, 2 runs (spin-polarised, cell with vacuum): 54 min (48 atoms, 36 k-points) and 93 min (64 atoms, 24 k-points) on 16 vCPUs (AMD EPYC).", "r²SCAN relaxation in a fixed cell, 2 runs (spin-polarised, cell with vacuum): 3.0 h (48 atoms, 36 k-points, 7 steps) and 3.5 h (64 atoms, 24 k-points, 6 steps) on 32 vCPUs (AMD EPYC).", "r²SCAN relaxation in a fixed cell, 5 runs (spin-polarised, cell with vacuum): from 35 min (32 atoms, 36 k-points, 7 steps) to 4.1 h (64 atoms, 24 k-points, 8 steps) on 16 vCPUs, summing to 12 h.", "r²SCAN single point, 5 runs (spin-polarised, cell with vacuum): from 32 min to 68 min (both of those: 64 atoms, 54 k-points) on 32 vCPUs, summing to 4.3 h.", "r²SCAN single point, 6 runs (spin-polarised): from 8.6 min (16 atoms, 1,053 k-points) to 3.6 h (64 atoms, 45 k-points, cell with vacuum) on 16 vCPUs (AMD EPYC), summing to 7.2 h.", "r²SCAN relaxation in a fixed cell, unfinished (96 atoms, 18 k-points, spin-polarised, cell with vacuum): 5.1 h on 16 vCPUs (AMD EPYC).", "r²SCAN single point, with its SCF unconverged, 2 runs (spin-polarised, cell with vacuum): 60 min (32 atoms, 81 k-points) and 97 min (64 atoms, 45 k-points) on 16 vCPUs (AMD EPYC).", "r²SCAN single point, out of memory (64 atoms, 45 k-points, spin-polarised, cell with vacuum): 9 s on 32 vCPUs (Intel Xeon).", "Together these used 816 vCPU-hours.", "These runs were for 8 cuts of its faces together."]}}